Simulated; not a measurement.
{"formula": "AcHIBr", "space_group": "R3m", "property": "relaxed structure and formation energy", "method": {"name": "r²SCAN+rVV10", "program": "dft", "known_error": "On layered crystals in our tests, it missed measured formation enthalpies by 0.08 eV per atom and volumes by 1.9% on average. Its competing phases and elements may have used any of our builds."}, "notes": ["A learned potential took the relaxation's first steps, and DFT finished it. No distortion of lower symmetry was looked for, except any that an order of spins or orbitals brings, so the crystal may be unstable against one.", "The values with spin–orbit coupling rest on a further run, with no atom moved. All the others leave it out.", "The formation energy leaves out zero-point energy, which matters with so much hydrogen.", "Our list of phases has no other structure of this formula, so none was compared.", "Actinium has no stable isotope, so this crystal is radioactive.", "The gap of a halide in r²SCAN+rVV10 is typically 25 to 35% too narrow, by our tests.", "With spin–orbit coupling a gap in r²SCAN+rVV10 is usually too narrow, so it needn't be nearer the real one than the gap without."], "values": {"formation_energy_eV_per_atom": -1.691, "energy_above_hull_meV_per_atom": 1, "cohesive_energy_eV_per_atom": 3.97, "band_gap_eV": 4.18, "gap_is_direct": false, "least_direct_gap_eV": 4.26, "density_g_per_cm3": 5.98, "volume_Å3_per_atom": 30.17, "magnetic_order": "none", "formation_energy_with_spin_orbit_eV_per_atom": -1.681, "band_gap_with_spin_orbit_eV": 3.94, "least_direct_gap_with_spin_orbit_eV": 4.03, "dimensions_of_bonding": 2, "is_polar": true, "nearest_neighbours_Å": {"Ac–H": 2.5, "Ac–Br": 3.17, "H–I": 3.36}, "neighbours": {"Ac": "3 H at 2.50 Å, 3 Br at 3.17 Å and 3 I at 3.37 Å", "H": "3 Ac at 2.50 Å", "I": "3 H at 3.36 Å and 3 Ac at 3.37 Å", "Br": "3 Ac at 3.17 Å"}, "lowest_mixture_of_other_formulas": [{"formula": "AcHBr2", "space_group": "P6_3/mmc", "share_of_atoms": 0.5, "formation_energy_eV_per_atom": -1.85, "structure_is_by_analogy": true}, {"formula": "AcHI2", "space_group": "R3m", "share_of_atoms": 0.5, "formation_energy_eV_per_atom": -1.533, "structure_is_from": "Alexandria"}], "energy_above_that_mixture_meV_per_atom": 1}, "structure": {"cell": {"a": 4.33, "c": 22.303}, "sites": [["Ac", "3a", 0, 0, 0], ["H", "3a", 0, 0, 0.3344], ["I", "3a", 0, 0, 0.7682], ["Br", "3a", 0, 0, 0.5793]], "relaxed_in": "r²SCAN+rVV10", "before_relaxation": {"source": "a calculated one from the Alexandria database", "space_group": "R3m", "cell": {"a": 4.356, "c": 23.853}, "sites": [["Ac", "3a", 0, 0, 0], ["H", "3a", 0, 0, 0.3345], ["I", "3a", 0, 0, 0.7614], ["Br", "3a", 0, 0, 0.5848]]}}, "notes_on_the_results": {"notes": ["The hull is built from a list of measured and predicted phases of these elements, in the same method. Most of those were relaxed by a learned potential and then loosely by DFT, which in a few left the potential's cell as it was. Where a further search of such a phase's structure and magnetic order ended lower and lowers the hull, that result counts.", "Through its 3 H, 3 I and 3 Br, Ac shares faces with 6 Ac.", "The strongest bonds, judged by their lengths, form layers, and the shortest contact between those is I–Br at 4.08 Å.", "The formation energy is relative to fcc Ac, H₂ molecules, solid I₂ and solid Br₂.", "No moments survive from a start with parallel spins.", "The band gap is indirect, from a point near k = (0, 0.1, 1) to the zone-boundary point k = (0, 0, 1.5). At their nearest, the two edges' k-points lie 0.22 Å⁻¹ apart. The least direct gap lies at a point near k = (0.03, 0.01, 1.5). Here k is in the reciprocal axes of the conventional cell."]}, "run_times": {"relaxation_and_ground_state": ["The learned potential PET-MAD, first guess at the structure, which DFT may not use (4 atoms): 13 s on 4 vCPUs (Intel Xeon).", "r²SCAN+rVV10 single point, 2 runs (4 atoms): 16 s (49 k-points) and 29 s (81 k-points, spin-polarised) on 4 vCPUs.", "r²SCAN+rVV10 relaxation, 2 runs (4 atoms): 41 s (392 k-points, 2 steps) and 2.2 min (81 k-points, 11 steps) on 4 vCPUs (AMD EPYC).", "r²SCAN+rVV10 single point with band energies, 3 runs (4 atoms, 81 k-points): from 18 s (bands at 22 k-points) to 23 s (bands at 69 k-points) on 4 vCPUs, summing to 59 s.", "r²SCAN+rVV10+SOC single point with band energies (4 atoms, 49 k-points, bands at 12 k-points): 38 s on 4 vCPUs (AMD EPYC).", "r²SCAN+rVV10+SOC single point with band energies (4 atoms, 49 k-points, with a search for the band edges over many further k-points): 38 s on 16 vCPUs (AMD EPYC).", "Together these used 32 vCPU-minutes."]}}